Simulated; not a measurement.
{"formula": "C9H16DyNaO9", "space_group": "P-1", "property": "Bader charges", "method": {"name": "r²SCAN+rVV10, with Bader's analysis of the density", "program": "our DFT code", "known_error": "In our tests on ten compounds of lanthanides with 4f in the core, our DFT code's charge on the lanthanide was 0.03 to 0.08 e higher than VASP's, and no other element's differed by more."}, "notes": ["Sites are numbered by element in the order of the structure's list, and are given only where an element's atoms differ by 0.05 e or more.", "A Bader charge is not an oxidation state: in a salt it's usually smaller, and in an alloy it also counts how the atoms share the space.", "Our own script averages the atoms' charges, and gives any maximum of the density on a bond between two like atoms of a non-metal or metalloid to those atoms.", "The remaining notes are on the crystal's structure and ground state.", "Dy is calculated as trivalent, with its 4f electrons held in the core, so their moment and levels are left out. Its PAW file is pslibrary's, regenerated with an added f projector that was set by agreement with VASP.", "The gap in r²SCAN+rVV10 is usually too narrow, but the 4f levels that are left out, above all Pr's and Tb's, can really lie inside a wide gap, and make the real one narrower still."], "caution": "The crystal's structure or ground state is in some doubt; see the notes after the results.", "values": {"mean_charges_e": {"Na": 0.9, "Dy": 2.3, "H": 0.09, "C": 0.78, "O": -1.29}, "charges_of_unlike_sites_e": {"H1": 0.04, "H2": 0.06, "H3": 0.07, "H4": 0.65, "H5": 0.03, "H6": 0.04, "H7": 0.06, "H8": 0.07, "H9": 0.05, "H10": 0.06, "H11": 0.06, "H12": 0.04, "H13": 0.03, "H14": 0.06, "H15": 0.04, "H16": 0.07, "C1": 1.68, "C2": 0.44, "C3": -0.04, "C4": 1.72, "C5": 1.68, "C6": -0.06, "C7": 1.7, "C8": -0.04, "C9": -0.06, "O1": -1.27, "O2": -1.24, "O3": -1.31, "O4": -1.31, "O5": -1.31, "O6": -1.31, "O7": -1.27, "O8": -1.32, "O9": -1.29}, "mean_basin_volumes_Å3": {"Na": 8.1, "Dy": 12.6, "H": 6.1, "C": 7.9, "O": 15.3}}, "structure": {"cell": {"a": 8.928, "b": 9.024, "c": 8.882, "alpha": 108.87, "beta": 97.34, "gamma": 94.34}, "sites": [["Na", "1a", 0, 0, 0], ["Na", "1e", 0.5, 0.5, 0], ["Dy", "2i", 0.1341, 0.3442, 0.945], ["H", "2i", 0.0985, 0.9164, 0.4053], ["H", "2i", 0.066, 0.1114, 0.4172], ["H", "2i", 0.1351, 0.4585, 0.4446], ["H", "2i", 0.1553, 0.0413, 0.7212], ["H", "2i", 0.1665, 1.0004, 0.2681], ["H", "2i", 0.1287, 0.6583, 0.5607], ["H", "2i", 0.2665, 0.6065, 0.4289], ["H", "2i", 0.3122, 0.8211, 0.8017], ["H", "2i", 0.3194, 0.955, -0.0027], ["H", "2i", 0.4445, 0.1578, 0.3132], ["H", "2i", 0.3276, 0.2743, 0.4354], ["H", "2i", 0.4499, 0.8103, 0.9582], ["H", "2i", 0.3762, 0.8786, 0.2501], ["H", "2i", 0.4099, 0.6972, 0.2751], ["H", "2i", 0.5005, 0.6352, 0.5974], ["H", "2i", 0.5504, 0.1214, 0.5581], ["C", "2i", 0.042, 0.5966, 0.3095], ["C", "2i", 0.074, -0.0066, 0.3352], ["C", "2i", 0.1499, 0.5801, 0.4453], ["C", "2i", 0.2212, 0.7174, 0.9597], ["C", "2i", 0.317, 0.297, 0.2026], ["C", "2i", 0.3337, 0.8338, 0.9296], ["C", "2i", 0.3901, 0.1532, 0.7262], ["C", "2i", 0.4034, 0.2732, 0.3478], ["C", "2i", 0.453, 0.8221, 0.3142], ["O", "2i", 0.0717, 0.3314, 0.6656], ["O", "2i", 0.0641, 0.0669, 0.7786], ["O", "2i", 0.0687, 0.538, 0.1648], ["O", "2i", 0.096, 0.7624, -0.0036], ["O", "2i", 0.2028, 0.1981, 0.1207], ["O", "2i", 0.2576, 0.5813, 0.9437], ["O", "2i", 0.3079, 0.0245, 0.6531], ["O", "2i", 0.3508, 0.2651, 0.8385], ["O", "2i", 0.3559, 0.4146, 0.163]], "relaxed_in": "r²SCAN+rVV10", "starting_structure": "a measured one from the Crystallography Open Database"}, "ground_state": {"method": "r²SCAN+rVV10", "program": "our DFT code", "energy_above_hull_meV_per_atom": 87, "magnetic_order_without_4f_moments": "none"}, "notes_on_the_results": {"notes": ["The basins leave out 2% of the cell, where the density is under 0.001 electrons per bohr³.", "The remaining notes are on the crystal's structure and ground state.", "The crystal's relaxation moved far from the starting structure.", "Its volume ends 9% smaller and its cell's c ends 9% shorter than in the measured structure from which it began. The calculation leaves out thermal and zero-point expansion."]}, "run_times": {"this_property": ["Our DFT code, r²SCAN+rVV10 single point with Bader charges (72 atoms, 72 k-points): 56 s on 16 vCPUs (AMD EPYC)."]}}